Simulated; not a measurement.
{"formula": "TmBi2O4Cl", "space_group": "P4/mmm", "property": "electric field gradients and quadrupole couplings", "method": {"name": "r²SCAN", "program": "our DFT code", "known_error": "In our tests on 74 crystals, 83 quadrupole couplings of various elements lay typically 10% from the measured ones, and within 25% four times in five, though small ones can be far off."}, "notes": ["The gradients are for atoms at rest. Vzz is the tensor's principal value of largest size. A coupling is the size of eQVzz/h, for the isotope's tabulated quadrupole moment Q (Stone, IAEA, INDC(NDS)-0833, 2021, and for Bi arXiv:2503.19488). The gradients are calculated with harder PAW data than usual, which can change the gradients at elements other than Bi by about a tenth.", "Spin–orbit coupling is left out, which can move the gradients at and beside Bi. In our tests it moved some heavy elements' by next to nothing, and Bi's in Bi₂Se₃ by over half.", "Any hyperfine field from the 4f moments of Tm is left out.", "The remaining notes are on the crystal's structure and ground state.", "Tm is calculated as trivalent, with its 4f electrons held in the core, so their moment and levels are left out. Its PAW file is pslibrary's, regenerated with an added f projector that was set by agreement with VASP.", "Tm's empty 4f level may really lie below the conduction band, and narrow the gap.", "The gap in r²SCAN is typically 20 to 30% too narrow, by our tests.", "With spin–orbit coupling a gap in r²SCAN is usually too narrow, so it needn't be nearer the real one than the gap without.", "The ground state's values with spin–orbit coupling are our DFT code's without it, plus the changes that VASP finds in r²SCAN, since our DFT code can't add it with our PAW files that hold 4f electrons in the core."], "caution": "Some of these results are doubtful; see the notes after them.", "structure": {"cell": {"a": 3.83, "c": 8.946}, "sites": [["Tm", "1a", 0, 0, 0], ["Bi", "2h", 0.5, 0.5, 0.2756], ["O", "4i", 0, 0.5, 0.1502], ["Cl", "1b", 0, 0, 0.5]], "relaxed_in": "r²SCAN", "starting_structure": "a measured one from the Crystallography Open Database"}, "values": {"sites": {"Tm": {"Vzz_1e21_V_per_m2": null}, "Bi": {"Vzz_1e21_V_per_m2": -27.2, "asymmetry": 0.0, "Vzz_axis": "along c", "isotope": "209Bi", "quadrupole_coupling_size_MHz": 277, "highest_NQR_line_MHz": 46.2}, "O": {"Vzz_1e21_V_per_m2": 6.12, "asymmetry": 0.98, "isotope": "17O", "quadrupole_coupling_size_MHz": 3.79, "highest_NQR_line_MHz": 1.01}, "Cl": {"Vzz_1e21_V_per_m2": 1.01, "asymmetry": 0.0, "isotope": "35Cl", "quadrupole_coupling_size_MHz": 1.99, "highest_NQR_line_MHz": 0.997}}}, "ground_state": {"method": "r²SCAN", "program": "our DFT code", "energy_above_hull_meV_per_atom": 0, "magnetic_order_without_4f_moments": "none"}, "notes_on_the_results": {"notes": ["In 10²¹ V/m², Vzz comes out as −3.02 (asymmetry 0.00) at Tm. That isn't given as a value, since the 4f electrons are frozen as a round shell, which leaves out their own gradient.", "By Löwdin's projections, Bi's p orbital along the axis of Vzz holds 0.67 electrons, and the two across it 0.53 each on average. These counts move charge from anions to cations, so they compare only between sites with like neighbours, and to about 0.03 electron. In our tests an imbalance of under 0.2 electron followed the gradient poorly.", "Where the asymmetry is near 1, Vzz's sign and axis say little.", "The remaining notes are on the crystal's structure and ground state.", "The ground state's band edges weren't searched for again with spin–orbit coupling, so its gap with that may be too wide."]}, "run_times": {"this_property": ["Our DFT code, r²SCAN single point with electric field gradients (8 atoms, 294 k-points, 800 eV cutoff): 12 s on 4 vCPUs (AMD EPYC).", "Our DFT code, r²SCAN single point (8 atoms, 294 k-points): 9 s on 4 vCPUs (AMD EPYC).", "Together these used 84 vCPU-seconds."]}}